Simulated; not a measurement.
{"material": "amorphous P₀.₉Tb₀.₁O₂.₄ on GaN", "family": "amorphous insulators on GaN and silicon carbide", "design": {"channel": "GaN", "host": "P", "guest": "Tb", "share": 0.1, "nitrogen": 0}, "what": "band alignment of amorphous P₀.₉Tb₀.₁O₂.₄ on GaN(0001)", "method": "The line-up is the mean of 10 stacks in r²SCAN, and the insulator's edges are the median of 6 vibrating cells in dielectric-dependent PBE0. All were quenched with the learned potential PET-MAD. The channel's edges are HSE06's, with spin–orbit coupling. The code is our DFT code, but for the channel's lattice and spin–orbit shift and the permittivity, which are VASP's. The interfaces are abrupt, with no interlayer. A stack has a gap if r²SCAN gives it over 0.3 eV at its one k-point. The others are averaged in, and the barriers are unsound if they are the majority. The optical permittivity is from r²SCAN in VASP.", "check_against_measurements": {"summary": "Barriers for holes were compared with 18 photoemission values from three groups, mostly of simple oxides on GaN. A change of insulator within one group's values was 0.63 eV off, against 1.03 eV for predicting no change, but among the metal oxides alone it was hardly better than predicting no change. Barriers for electrons failed the same check (1.6 eV off, no better than no change), and oxynitrides, the interface's own dipole and the other properties are unchecked.", "properties": {"barrier for holes": {"bar": "missed, with an error in a change of 0.63 eV, where 0.5 was allowed and predicting no change gives 1.03", "least_change_taken_as_resolved": "0.65 eV"}}, "failed": {"barrier for electrons": "an error in a change of 1.63 eV, against a bar of 0.50 and 1.60 for predicting no change"}}, "known_limit": "Against 12 measured cases on GaN and SiC, ten of this method's conduction edges were within about 0.8 eV, as often high as low. MgO's was about 3 eV too low, and that of an oxide of Al and Ti 1.5 eV too high. So a change in the barrier for electrons between insulators was no better than predicting none. Where our DFT code holds a lanthanide's 4f shell in the core, it uses pslibrary's PAW files with an added f projector. That projector was set by agreement with VASP, so a repeat in VASP isn't wholly independent.", "caveats": ["The learned potential treated Tb as Y. DFT has Tb with its 4f shell in the core, so the edges leave out any 4f levels.", "By our own rule, a cell is partly crystallised if its cations' strongest Bragg peak is over half a perfect crystal's. Glassy ones have 0.15 to 0.4 of it, and some lie between.", "The hybrid's gaps of these glasses can miss those of real films by about 2 eV either way. Silica's is 9.9 eV against a measured 8.9 (Afanas'ev and Stesmans, 2000), and MgO's barriers on GaN are 2.3 eV for holes and 0.1 for electrons, against a measured 1.2 and 2.8 (Supardan and colleagues, 2019)."], "percent_of_stacks_with_a_gap": 50.0, "channel_gap_ev": 3.154, "values": {"electron_barrier_ev": 5.172, "hole_barrier_ev": 0.846, "insulator_gap_ev": 9.172, "density_g_cm3": 2.258, "optical_permittivity": 2.061}, "standard_errors_of_sampling": {"electron_barrier_ev": 0.231, "hole_barrier_ev": 0.21, "insulator_gap_ev": 0.229, "density_g_cm3": 0.031, "optical_permittivity": 0.02}, "partly_crystallised_but_counted_with_the_rest": {"stacks": "0 of 10", "cells_of_the_glass": "0 of 6"}, "definitions": "The barrier for holes is the channel's valence edge less the insulator's, and that for electrons is the insulator's conduction edge less the channel's. By our own rule, the glass's valence edge passes over one filled level for every 20 anions, which in oxides usually puts it 0.2 to 0.7 eV under the highest, and with nitrogen can put it further. Its conduction edge passes over up to as many empty levels that are spread over fewer than ten atoms.", "run_times": ["r²SCAN and HSE06 on the channel's crystal in our DFT code (4 atoms): 11 s on 16 vCPUs (Intel Xeon).", "melt, quench and vibrations of the glass with PET-MAD, 6 runs (109 atoms): 828 to 916 s each on 4 vCPUs (Intel Xeon).", "r²SCAN relaxation of the glass in our DFT code, 6 runs (109 atoms): 423 to 2,492 s each on 16 vCPUs (Intel Xeon).", "levels of the glass in our DFT code, once with HSE06 and twice with dielectric-dependent PBE0, 6 runs (109 atoms): 399 to 533 s each on 16 vCPUs (Intel Xeon).", "melt and quench of the insulator on the channel with PET-MAD, 10 runs (286 atoms): 1,171 to 1,795 s each on 16 vCPUs (AMD EPYC).", "r²SCAN relaxation of the stack in our DFT code, 10 runs (376 atoms): 745 to 2,177 s each on 16 vCPUs (Intel Xeon)."]}